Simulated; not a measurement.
{"formula": "BiP3O9", "space_group": "C222_1", "property": "band gap under pressure", "method": {"name": "r²SCAN, from cells of slightly less and more volume with the shape and atoms relaxed, at 0 K", "program": "dft", "known_error": "In our tests of r²SCAN on nine mostly stiff crystals without moments, the gap's dE/d ln V was on average 1.0 eV from the measured one and its dE/dP 7 meV per GPa, though a soft crystal's error per GPa can be many times that."}, "notes": ["The slopes leave out spin–orbit coupling, which can change them.", "The remaining notes are on the crystal's structure and ground state.", "With spin–orbit coupling a gap in r²SCAN is usually too narrow, so it needn't be nearer the real one than the gap without."], "caution": "Some of these results are doubtful; see the notes after them.", "structure": {"cell": {"a": 8.614, "b": 11.151, "c": 7.241}, "sites": [["Bi", "4a", 0.1401, 0, 0], ["P", "4a", 0.7451, 0, 0], ["P", "8c", 0.0101, 0.3246, 0.4542], ["O", "4b", 0, 0.378, 0.25], ["O", "8c", 0.0181, 0.1942, 0.041], ["O", "8c", 0.1336, 0.3914, 0.9511], ["O", "8c", 0.1562, 0.3713, 0.5387], ["O", "8c", 0.1616, 0.0238, 0.6711]], "relaxed_in": "r²SCAN", "starting_structure": "a calculated one from the Alexandria database"}, "values": {"gap_slope_with_pressure_meV_per_GPa": 97.5, "gap_slope_with_log_volume_eV": -6.65, "least_direct_gap_slope_with_log_volume_eV": -7.59, "hydrostatic_bulk_modulus_GPa": 68.2}, "ground_state": {"method": "r²SCAN", "program": "dft", "energy_above_hull_meV_per_atom": 6, "band_gap_eV": 5.5, "band_gap_with_spin_orbit_eV": 4.38, "magnetic_order": "none"}, "notes_on_the_results": {"notes": ["With 2% less and more volume (steps of 0.02 in ln V), and the shape and atoms relaxed, the pressure changes by +1.45 and −1.28 GPa, which is a bulk modulus of 68.2 GPa. Each 1% of volume changes a by 0.33%, b by 0.31% and c by 0.36%.", "The r²SCAN gap changes by +128 meV when squeezed and by −138 meV when stretched, so dE/d ln V is −6.65 eV and dE/dP is 97.5 meV per GPa.", "The least direct gap changes by +153 meV when squeezed and by −150 meV when stretched, so its dE/d ln V is −7.59 eV and its dE/dP is 111.3 meV per GPa.", "Its elastic constants didn't settle whether the structure is mechanically stable, and these results are for it with its symmetry kept.", "The remaining notes are on the crystal's structure and ground state.", "The crystal lies 6 meV per atom above another structure of this formula, a measured one (COD 2106720) in space group P2_1/c.", "Without spin–orbit coupling, a wide gap in r²SCAN of an oxide of Bi is typically within about 10% of the measured edge of absorption."]}, "run_times": {"this_property": ["r²SCAN relaxation in a fixed cell, 8 runs (26 atoms, 128 k-points): from 21 s (1 step) to 85 s (5 steps) on 16 vCPUs (Intel Xeon), summing to 7.1 min.", "r²SCAN single point with band energies, 3 runs (26 atoms, 32 k-points, bands at 41 k-points): 13 to 20 s each on 16 vCPUs (Intel Xeon), summing to 46 s.", "Together these used 2.1 vCPU-hours."]}}